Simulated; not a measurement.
{"formula": "LiCl", "space_group": "Fm-3m", "property": "relaxed structure and ground state", "method": {"name": "PBEsol", "program": "VASP 6.6.1", "in_general": "The crystal is relaxed with density functional theory in VASP, a plane-wave PAW code, using PBEsol, a GGA functional, with spin. DFT starts from a learned potential's guess (PET-MAD or PET-OMat) where that lies near the starting structure, and from the starting structure too where the guess goes far. A few collinear magnetic orders are tried wherever a moment survives, and the relaxation keeps the starting symmetry unless such an order lowers it. All this is at 0 K, for perfectly ordered crystals, without zero-point energy, spin–orbit coupling, a Hubbard U or long-range dispersion forces. VASP gives the energies, forces and stresses, and our own optimiser moves the atoms and the cell, with the stress corrected for the finite cutoff."}, "values": {"volume_Å3_per_atom": 16.23, "density_g_per_cm3": 2.17, "formation_energy_eV_per_atom": -1.879, "band_gap_eV": 6.34, "least_direct_gap_eV": 6.34, "magnetic_order": "none"}, "structure": {"cell": {"a": 5.064}, "sites": [["Li", "4a", 0, 0, 0], ["Cl", "4b", 0.5, 0.5, 0.5]], "relaxed_in": "PBEsol", "starting_structure": "a measured one from the Crystallography Open Database", "before_relaxation": {"space_group": "Fm-3m", "cell": {"a": 5.143}, "sites": [["Li", "4a", 0, 0, 0], ["Cl", "4b", 0.5, 0.5, 0.5]]}}, "measured": ["Measured at an unlisted temperature: a = 5.143 Å (Physikalische Zeitschrift 24, 209, 1923; COD 1010326). Cells that old were often given in kX units, and so may be 0.2% too short. The relaxed volume is 4.5% smaller."], "notes_on_the_results": {"notes": ["Relaxed LiCl: space group Fm-3m, 2 atoms in the primitive cell, 16.23 Å³ per atom, 2.17 g/cm³", "Neighbours: Li has 6 Cl at 2.53 Å [LiCl₆ octahedron]. Cl has 6 Li at 2.53 Å. The shortest Li–Li distance is 3.58 Å.", "Formation energy: −1.879 eV per atom, from bcc Li (space group Im-3m) and Cl₂ molecules.", "Magnetism: no moments survive from a start with parallel spins.", "Band gap (PBEsol): 6.34 eV, direct, at Γ. The valence bands are as high at a point near k = (0.17, 0.17, 0), to within 0.01 eV. Here k is in the reciprocal axes of the conventional cell."]}, "run_times": {"this_calculation": ["VASP, PBEsol single point, 2 runs (2 atoms): 6 s (9×9×9 k-mesh) and 10 s (5×5×5 k-mesh, spin-polarised, light settings) on 16 vCPUs.", "The learned potential PET-OMat, finite-difference Hessian to precondition DFT's relaxation (2 atoms): 8 s on 4 vCPUs (AMD EPYC).", "VASP, PBEsol relaxation (2 atoms, 5×5×5 k-mesh, 3 steps): 6 s on 16 vCPUs (Intel Xeon).", "VASP, PBEsol single point with band energies (2 atoms, 7×7×7 k-mesh, bands at 81 k-points): 7 s on 16 vCPUs (AMD EPYC).", "Together these used 8.3 vCPU-minutes."]}}